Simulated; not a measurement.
{"formula": "LiAc2SbO6", "space_group": "C2/m", "property": "spin–orbit splittings at the band edges", "method": {"name": "r²SCAN with spin–orbit coupling", "program": "dft", "known_error": "In our tests on 11 semiconductors with no atom heavier than tellurium, r²SCAN's split-off energies were typically 5% under the measured ones (in Carrier and Wei, arXiv:cond-mat/0403409), while its gaps are usually too narrow, and its spin splittings have had only one test against measurement (Sakano et al., arXiv:1205.3005)."}, "notes": ["The bands, and so the gap, were made self-consistent with spin–orbit coupling, with no atom moved.", "The crystal has an inversion, which with time reversal keeps every level twofold, so no band's spins are split.", "Coordinates of k are in the reciprocal axes of the conventional cell.", "The remaining notes are on the crystal's structure and ground state.", "The gap in r²SCAN is typically 20 to 30% too narrow, by our tests."], "structure": {"cell": {"a": 9.915, "b": 5.685, "c": 5.768, "beta": 125.45}, "sites": [["Li", "2a", 0, 0, 0], ["Ac", "4i", 0.2505, 0, 0.7455], ["Sb", "2d", 0, 0.5, 0.5], ["O", "4i", 0.2597, 0, 0.1909], ["O", "8j", 0.0373, 0.256, 0.2975]], "relaxed_in": "r²SCAN", "starting_structure": "a calculated one from the Alexandria database"}, "values": {"r²SCAN_gap_without_the_coupling_eV": 4.69, "r²SCAN_gap_with_the_coupling_eV": 4.69, "valence_top_at": "zone-boundary point k = (0, 0, 0.5)", "conduction_bottom_at": "Γ", "valence_spin_splitting_meV": 0, "valence_spin_splitting_coefficient_α_eV_Å": 0, "conduction_spin_splitting_meV": 0, "conduction_spin_splitting_coefficient_α_eV_Å": 0}, "ground_state": {"method": "r²SCAN", "program": "dft", "energy_above_hull_meV_per_atom": 0, "magnetic_order": "none"}, "notes_on_the_results": {"notes": ["Without the coupling, neither edge is a threefold level that lies clear of the other bands, so no split-off energy is given."]}, "run_times": {"this_property": ["r²SCAN+SOC single point with band energies (10 atoms, 4×4×4 k-mesh, with a search for the band edges over many further k-points): 95 s on 16 vCPUs (Intel Xeon)."]}}